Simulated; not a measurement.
{"formula": "Sc3Cu", "space_group": "Cmcm", "property": "plasma frequency and Fermi velocity", "method": {"name": "r²SCAN", "program": "The DFT code and BoltzTraP2 26.3.1", "known_error": "In our tests on 28 metals, its plasma frequencies missed the measured ones by 13% in the median and were mostly too high, most of all in the magnets Fe and FeSn, at 1.7 and 2.6 times the measured."}, "notes": ["BoltzTraP2 interpolated the bands from 551 irreducible k-points. The sums over the Fermi surface are at 300 K, without spin–orbit coupling. The plasma frequency is Drude's, unscreened. All electrons are taken to have one mean free path λ, which isn't calculated. Correlations that make electrons heavier are left out.", "These are the figures of the magnetic order that is given, and can change much with that order."], "caution": "The crystal's structure or ground state is in some doubt; see the notes after the results.", "structure": {"cell": {"a": 3.345, "b": 11.47, "c": 8.875}, "sites": [["Sc", "4c", 0, 0.0645, 0.25], ["Sc", "8f", 0, 0.3642, 0.0603], ["Cu", "4c", 0, 0.7515, 0.25]], "relaxed_in": "r²SCAN", "starting_structure": "a calculated one from the Alexandria database"}, "values": {"plasma_frequency_eV": 2.33, "rms_fermi_velocity_1e5_m_per_s": 2.24, "resistivity_times_mean_free_path_1e-16_ohm_m2": 22.4, "lowest_plasma_frequency_eV": 1.79, "highest_plasma_frequency_eV": 2.93, "resistivity_times_mean_free_path_along_best_axis_1e-16_ohm_m2": 15.1, "resistivity_times_mean_free_path_along_worst_axis_1e-16_ohm_m2": 39.4, "spin_polarisation_of_current_percent": -10}, "ground_state": {"method": "r²SCAN", "program": "dft", "energy_above_hull_meV_per_atom": 49, "magnetic_order": "ferromagnetic", "kind_of_order_is_decided_in_this_method": false}, "notes_on_the_results": {"notes": ["The plasma frequency is 2.93 eV along a, 2.11 along c and 1.79 along b, with a root mean square of 2.33.", "The resistivity times λ is 15.1 × 10⁻¹⁶ Ω m² along a, 23.7 along c and 39.4 along b, with a harmonic mean of 22.4.", "The mean plasma frequency is 1.57 eV for the majority spin and 1.72 eV for the minority spin, which add in squares. In these sums the two spins have 0.56 and 0.32 states per eV and atom, with root-mean-square velocities of 1.89 and 2.74 × 10⁵ m/s. With one relaxation time, the current's spin polarisation is 10%, in favour of the minority spin.", "The remaining notes are on the crystal's structure and ground state.", "Another structure of this formula, one from Alexandria in space group Pnma, lies 29 meV per atom below the crystal.", "The magnetic order is undecided, since the lowest states are too close to rank with confidence. DFT often gives a metal weak moments that the real one lacks, so this one's may not be real."]}, "run_times": {"this_property": ["r²SCAN single point with band energies, 5 runs (8 atoms, 640 k-points, spin-polarised): from 28 s (bands at 88 k-points) to 41 s (bands at 551 k-points) on 16 vCPUs (AMD EPYC), summing to 2.9 min.", "BoltzTraP2, band interpolation and Boltzmann transport, 3 runs (8 atoms): from 4 s (16 bands, 88 irreducible k-points) to 5 s (16 bands, 551 irreducible k-points) on 4 vCPUs (Intel Xeon), summing to 13 s.", "Together these used 48 vCPU-minutes."]}}